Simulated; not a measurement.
{"material": "amorphous Ge₃₅Sb₂₁Se₄₄", "family": "infrared chalcogenide glasses", "design": {"base": "Se", "second": "Ge", "second_percent": 35, "third": "Sb", "third_percent": 21, "fourth": null, "fourth_percent": 0}, "nominal_atomic_percent": {"Ge": 35.0, "Sb": 21.0, "Se": 44.0}, "method": "One cell of this glass, which learned potentials quenched from the melt and DFT then relaxed. One cell's values scatter about the glass's. The melts were cooled under a load, which was chosen to bring six trial glasses near their measured densities. So fast a quench leaves more disorder than a real glass has, and the composition may really crystallise or unmix. VASP then calculated the cells in r²SCAN+rVV10 at one k-point, without spin. A cell counts as relaxed if no force is over 0.15 eV/Å. A learned potential proposes how the ions follow a strain or a field, and directions in which it slides are pinned. That can leave one cell's modulus a fifth too high. The moduli are Voigt's averages, an upper bound. Neighbours are counted within 0.4 Å of the sum of their covalent radii but not across four-membered rings, and their means are over the atoms. The mean bond length averages each kind of bond's median. The formation energy is from the elements' crystals and molecules, whose runs had their own cutoff and k-meshes, with no correction. The electrons' responses are plain r²SCAN's. The spectrum is of independent electrons on a finer mesh, with the empty bands raised by HSE06's shift. Tauc's line is fitted where α is 100,000 to 400,000 per cm. The index is at 1550 nm, from that spectrum alone. The index leaves out the defects' absorption, below the Tauc gap or under 0.25 eV in r²SCAN. A nearly gapless cell's index can be a fifth from the others'.", "check_against_measurements": {"summary": "Against measurements on chalcogenide films and glasses, this method's mean error, and its root-mean-square error in a change, were: density 3% low and 4% (32 cases, and 1 with no value); Young's modulus 14% low and 20% (32 cases); index 7% high and 11% (18 cases); dielectric constant κ 4% high and 24% (8 cases, and 2 with no value); Tauc gap 22% low and 29% (27 cases). Over amorphous materials of all sorts, they were 1% high and 2% for 50 bond lengths, and 1% high and 13% for 53 coordination numbers. Between like materials the Tauc gap did no better than predicting no change. There were too few cases to judge dielectric constant κ. No formation energy or thermal conductivity was compared.", "properties": {"density": {"bar": "met", "least_change_taken_as_resolved": "10%"}, "Young's modulus": {"bar": "missed, with an error in a change of 20%, against a bar of 13% and 44% for predicting no change", "least_change_taken_as_resolved": "22%"}, "refractive index": {"bar": "missed, with an error in a change of 11%, against a bar of 3.5% and 22% for predicting no change", "least_change_taken_as_resolved": "13%"}, "mean bond length": {"bar": "missed, with an error in a change of 2.7% among films, against a bar of 2% and 22% for predicting no change", "least_change_taken_as_resolved": "4%"}, "mean coordination number": {"bar": "missed, with an error in a change of 13% (15% among films), against a bar of 10% and 69% for predicting no change", "least_change_taken_as_resolved": "17%"}}, "failed": {"Tauc gap, between like materials": "an error in a change of 29%, against a bar of 9% and 24% for predicting no change"}}, "atoms_in_the_cell": {"Ge": 34, "Sb": 20, "Se": 43}, "density_g_per_cm3": 5.015, "youngs_modulus_gpa": 28.854, "mean_coordination": 2.907, "mean_bond_length_angstrom": 2.551, "formation_energy_ev_per_atom": -0.081, "static_dielectric_constant": 24.218, "refractive_index": 3.855, "tauc_gap_ev": 0.712, "bulk_modulus_gpa": 21.976, "shear_modulus_gpa": 11.261, "electronic_dielectric_constant": 12.692, "hse06_gap_between_levels_at_gamma_ev": 0.898, "failures": [], "structure_from_the_learned_potential": {"cubic_cell_side_angstrom": 13.888, "positions_angstrom": {"Ge": [[7.197, 4.876, 9.537], [12.503, 11.012, 1.096], [3.749, 3.37, 4.257], [1.834, 4.938, 1.019], [1.311, 8.011, 12.922], [4.669, 1.647, 11.356], [11.707, 3.534, 1.996], [9.554, 9.104, 13.284], [7.678, 7.251, 12.605], [12.489, 5.533, 11.623], [0.087, 1.895, 13.664], [4.909, 10.959, 7.595], [9.287, 4.179, 6.065], [0.95, 11.435, 0.608], [7.901, 11.466, 9.451], [11.968, 9.669, 13.032], [10.414, 4.202, 8.858], [12.275, 7.2, 5.511], [0.272, 11.792, 4.153], [5.201, 6.448, 5.622], [8.371, 7.13, 4.648], [5.802, 3.058, 1.155], [7.687, 8.476, 2.599], [5.454, 0.335, 9.362], [7.385, 2.289, 3.08], [2.381, 2.665, 13.87], [9.991, 5.926, 1.385], [6.056, 1.875, 7.457], [5.954, 3.458, 12.509], [6.773, 9.486, 10.432], [5.686, 1.819, 4.945], [9.766, 3.555, 12.549], [6.561, 12.374, 3.213], [6.795, 10.037, 0.719]], "Sb": [[11.404, 13.211, 6.685], [4.575, 8.798, 9.109], [1.575, 12.376, 12.092], [12.353, 9.956, 3.536], [11.021, 13.239, 0.977], [0.129, 3.067, 9.089], [6.401, 7.003, 7.882], [2.795, 5.374, 5.752], [13.347, 10.722, 10.962], [0.55, 1.374, 5.72], [8.758, 0.206, 5.76], [2.171, 7.52, 3.79], [0.254, 5.896, 8.269], [10.973, 10.405, 6.972], [3.646, 10.623, 5.258], [1.492, 12.469, 6.37], [2.029, 8.593, 6.487], [4.051, 0.97, 1.151], [13.452, 0.471, 11.498], [13.843, 10.36, 7.665]], "Se": [[2.288, 9.421, 0.66], [8.523, 7.95, 10.262], [7.562, 6.078, 1.364], [1.145, 8.74, 10.676], [8.426, 1.789, 7.8], [9.755, 2.595, 0.771], [13.353, 7.507, 3.249], [11.912, 2.655, 7.606], [13.13, 4.174, 0.001], [3.799, 12.552, 9.036], [9.651, 2.363, 4.345], [7.383, 13.448, 10.561], [8.146, 10.809, 3.932], [5.711, 5.596, 11.431], [5.178, 3.822, 8.434], [7.199, 11.543, 7.193], [13.507, 5.144, 5.877], [8.603, 11.299, 13.655], [4.916, 13.742, 12.906], [5.18, 8.311, 4.136], [4.428, 4.687, 2.29], [12.103, 13.19, 4.172], [2.104, 2.341, 7.52], [7.075, 5.043, 4.787], [11.423, 3.039, 10.958], [11.687, 6.392, 8.993], [2.486, 2.532, 11.428], [7.782, 0.144, 2.058], [1.843, 2.1, 3.552], [11.228, 13.217, 12.26], [12.966, 1.025, 1.732], [8.527, 8.027, 6.853], [10.287, 11.267, 9.409], [12.948, 7.542, 13.579], [1.826, 12.562, 2.499], [7.927, 2.601, 11.48], [10.412, 5.863, 4.353], [5.704, 9.163, 12.626], [5.07, 11.336, 1.672], [10.087, 5.91, 12.546], [2.477, 5.999, 12.767], [10.088, 8.456, 1.764], [4.943, 13.447, 4.679]]}}, "structure_relaxed_by_dft": {"cubic_cell_side_angstrom": 14.007, "positions_angstrom": {"Ge": [[7.369, 4.789, 9.735], [12.625, 10.988, 1.183], [3.66, 3.494, 4.172], [1.832, 4.846, 1.031], [1.284, 7.927, 13.009], [4.658, 1.631, 11.48], [11.666, 3.446, 1.977], [9.611, 9.124, 13.236], [7.675, 7.119, 12.853], [12.601, 5.304, 11.663], [13.942, 1.753, 13.856], [5.021, 11.059, 7.716], [9.4, 3.859, 6.616], [0.943, 11.426, 0.663], [8.028, 11.588, 9.632], [12.078, 9.667, 13.182], [11.219, 3.931, 8.585], [11.933, 7.005, 5.243], [0.314, 11.894, 4.256], [5.01, 6.758, 5.932], [8.115, 7.186, 4.5], [5.706, 3.005, 1.205], [7.925, 8.967, 2.673], [5.508, 0.393, 9.415], [7.634, 2.68, 2.913], [2.248, 2.518, 0.003], [10.056, 6.008, 1.359], [6.003, 1.959, 7.416], [5.857, 3.488, 12.683], [6.845, 9.632, 10.644], [5.79, 2.034, 4.799], [9.794, 3.63, 12.547], [6.632, 12.668, 3.18], [6.848, 10.185, 0.719]], "Sb": [[11.568, 13.28, 6.886], [4.69, 8.915, 9.252], [1.518, 12.425, 12.284], [12.498, 10.008, 3.659], [11.024, 13.172, 1.145], [1.246, 3.93, 9.015], [6.618, 7.129, 8.101], [2.642, 5.547, 5.581], [13.539, 10.671, 11.118], [0.436, 1.668, 5.789], [9.089, 0.282, 5.752], [2.096, 7.755, 3.774], [0.083, 6.192, 7.541], [11.266, 10.477, 7.359], [3.708, 10.879, 5.375], [1.505, 12.901, 6.407], [1.996, 8.878, 6.521], [4.023, 0.903, 1.142], [13.424, 0.304, 11.697], [0.184, 10.767, 7.89]], "Se": [[2.287, 9.397, 0.578], [8.536, 8.087, 10.188], [7.616, 5.969, 1.141], [1.18, 8.686, 10.759], [8.433, 1.769, 7.856], [9.73, 2.612, 0.676], [13.41, 7.508, 3.219], [13.214, 2.43, 8.507], [13.079, 4.023, 13.968], [3.918, 12.647, 9.191], [10.593, 2.313, 5.064], [7.506, 13.664, 10.584], [8.291, 11.071, 3.921], [5.78, 5.656, 11.54], [5.289, 3.889, 8.618], [7.327, 11.619, 7.354], [12.882, 4.757, 5.755], [8.638, 11.376, 13.667], [5.001, 13.842, 13.004], [4.977, 8.645, 4.388], [4.254, 4.766, 2.104], [12.135, 13.145, 4.327], [2.486, 2.458, 7.231], [6.618, 5.369, 4.743], [11.363, 2.863, 10.933], [11.865, 6.22, 9.069], [2.346, 2.184, 11.579], [7.829, 0.336, 2.053], [1.764, 2.157, 3.507], [11.161, 13.365, 12.556], [12.918, 0.955, 1.858], [8.493, 8.188, 6.621], [10.452, 11.43, 9.736], [13.021, 7.467, 13.602], [1.838, 12.6, 2.531], [7.847, 2.679, 11.604], [10.024, 5.831, 4.011], [5.737, 9.109, 12.878], [5.139, 11.486, 1.72], [10.204, 5.945, 12.333], [2.491, 5.922, 12.88], [10.148, 8.58, 1.693], [5.274, 13.663, 4.912]]}}, "run_times": ["melt and quench on a learned NEP in LAMMPS, and an anneal on PET-MAD-S 1.6, 6 runs (97 to 103 atoms): 1,089 to 1,382 s each on 4 vCPUs (AMD EPYC).", "r²SCAN+rVV10 relaxation in VASP, 6 runs (97 to 103 atoms): 425 to 3,477 s each on 16 vCPUs (AMD EPYC).", "r²SCAN response to a field in VASP, 3 runs (97 to 103 atoms): 2,613 to 4,188 s each on 16 vCPUs (AMD EPYC, Intel Xeon).", "r²SCAN+rVV10 force constants in VASP, 3 runs (97 to 103 atoms): 538 to 607 s each on 16 vCPUs (AMD EPYC).", "r²SCAN+rVV10 elastic constants in VASP, 6 runs (97 to 103 atoms): 620 to 1,033 s each on 16 vCPUs (AMD EPYC, Intel Xeon).", "HSE06 levels in VASP, 4 runs (97 to 103 atoms): 174 to 256 s each on 16 vCPUs (AMD EPYC).", "r²SCAN optical spectrum in VASP, 4 runs (97 to 103 atoms): 306 to 760 s each on 16 vCPUs (AMD EPYC, Intel Xeon).", "r²SCAN response to a field in VASP, with no result: 5,155 s on 16 vCPUs (AMD EPYC)."]}